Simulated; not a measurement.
{"formula": "InTe", "space_group": "R3m", "property": "point defect", "of": {"defect": "As on Te's site", "site": ["Te", "3a", 0, 0, 0.4894]}, "method": {"name": "r²SCAN+rVV10 supercell at one k-point, searched from several starting structures in PBEsol, corrected for its size, and set against HSE06's band edges", "program": "VASP 6.6.1, with our DFT code for the band edges and the permittivity, and pydefect 0.10.1 for the correction", "known_error": "Twenty-four acceptors' levels were 0.26 eV from measured ones on average, and mostly too deep; formation energies were 0.5 eV off for Schottky and Frenkel pairs, nearly all in halides, and a like calculation of neutral oxygen vacancies was 0.8 eV off."}, "notes": ["Only the nearest neighbours are listed, so longer bonds may be left out.", "The remaining notes are on the crystal's structure and ground state.", "Without spin–orbit coupling, a narrow gap in r²SCAN+rVV10 of a compound of Sb, Te, Hg or Tl can be too wide as well as too narrow."], "caution": "Some of these results are doubtful; see the notes after them.", "structure": {"cell": {"a": 4.312, "c": 26.659}, "sites": [["In", "3a", 0, 0, 0], ["In", "3a", 0, 0, 0.1042], ["Te", "3a", 0, 0, 0.2816], ["Te", "3a", 0, 0, 0.4894]], "relaxed_in": "r²SCAN+rVV10", "starting_structure": "a calculated one from the Open Quantum Materials Database"}, "values": {"host_band_gap_eV": 1.02, "stable_charges": [0, -1], "transition_levels": [{"charges": "0/-1", "above_valence_band_eV": 0.03, "below_conduction_band_eV": 0.99, "kind": "shallow acceptor"}], "formation_energy_with_fermi_level_at_valence_band_top_eV": {"0": 0.84, "-1": 0.87}, "formation_energy_with_fermi_level_in_mid_gap_eV": 0.36, "growth_for_these_energies": {"favours_the_defect": "most", "chemical_potentials_from_elements_at_0_K_eV": {"As": -0.2, "Te": -0.35}, "in_equilibrium_with": ["solid InAs from the Materials Project"]}}, "ground_state": {"method": "r²SCAN+rVV10", "program": "our DFT code", "energy_above_hull_meV_per_atom": 0, "magnetic_order": "none"}, "notes_on_the_results": {"notes": ["Charges from +1 to −1 were calculated, in a supercell of 48 atoms whose images lie 12.6 Å apart. There, at one mean-value k-point, away from Γ, VASP relaxed nine defect structures with PBEsol, and then, with r²SCAN+rVV10, the best at each charge that the defect held. A relaxation stops, often at its first step in the second functional, once it is predicted to gain under 4 meV more in the first or 8 meV in the second, and that gain is counted. One that runs out of steps may have up to 50 meV left. The size correction (after Kumagai and Oba) uses a static permittivity of 8.7 to 11.7 by axis. Of two sites it is on the one that is lowest at a charge of −1, by 0.01 eV in PBEsol. Its other charges were started only there, and on another site its levels may differ.", "Aligned by the mean electrostatic potential, HSE06's valence-band top lies 0.15 eV below r²SCAN+rVV10's, and its conduction-band bottom 0.16 eV above r²SCAN+rVV10's, whose gap is 0.70 eV with the supercell's settings. These values leave out spin–orbit coupling, which narrows the ground state's gap by 0.10 eV. Unless it is said below, a deep level stays put while those edges move, so its depth changes by that edge's shift.", "The level (0/−1) is shallow: no deeper state of its hole was found by a search that began in PBEsol, and a hydrogen-like model with a calculated band mass of 0.23 free-electron masses binds it by roughly 0.028 eV.", "At a charge of −1, it has 3 In at 2.64 Å, where Te had 3 In at 2.85 Å.", "With the Fermi level less than 0.15 eV below the conduction-band bottom its energy is below zero, so it would form until it had pushed the Fermi level back."]}, "run_times": {"this_property": ["Our DFT code, r²SCAN single point, 2 runs (4 atoms): 6 s (81 k-points) and 9 s (338 k-points) on 4 vCPUs (AMD EPYC).", "Our DFT code, r²SCAN single point with band energies, 2 runs (4 atoms, 196 k-points): 8 s (bands at 9 k-points) and 13 s (bands at 88 k-points) on 4 vCPUs (AMD EPYC).", "Our DFT code, HSE06 single point with band energies (4 atoms, 100 k-points, bands at 2 k-points): 32 s on 16 vCPUs (AMD EPYC).", "Our DFT code, r²SCAN single point with band energies (4 atoms, 196 k-points, bands at 4 k-points): 9 s on 4 vCPUs (Intel Xeon).", "Our DFT code, r²SCAN DFPT Γ-point phonons, permittivity and Born charges with their ground state (4 atoms, 338 k-points, further k-points of its own for the field's response): 52 s on 16 vCPUs (AMD EPYC).", "pydefect, finite-size charge corrections, 8 runs: 2 to 3 s each on 4 vCPUs (AMD EPYC), summing to 17 s.", "Its runs, timed or not, include those on the perfect crystal, and any on an element, but not those behind its hull of competing phases."]}}